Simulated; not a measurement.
{"subject": "InP with Ti on 3.12% of the In sites (6.1×10²⁰ cm⁻³)", "series": ["Dopants on 3.12% of the In sites of InP (6.1×10²⁰ cm⁻³)", "Ti on In in InP"], "host": {"name": "InP", "space_group": "F-43m", "conventional_vectors_ang": {"a": [5.886, 0.0, 0.0], "b": [0.0, 5.886, 0.0], "c": [0.0, 0.0, 5.886]}, "about": "Its lattice was relaxed beforehand in our DFT code, with r²SCAN+rVV10.", "conduction_edge_at": "Γ", "valence_edge_at": "Γ"}, "cell": {"about": "One neutral dopant in a periodic cell with the undoped lattice, so the dopants form an ordered array, all of them substitutional, with no pairs, clusters or compensating defects. It doesn't show whether so much can be dissolved, or how much of it would be active in a real sample. In particular, one neutral dopant can't form a negative DX centre by taking another's electron.", "formula": "In31P32Ti", "nearest_dopants_apart_ang": 11.8, "vectors_ang": [[11.771, 0.0, 0.0], [0.0, 11.771, 0.0], [0.0, 0.0, 11.771]]}, "structure": {"method": "r²SCAN in VASP 6.6.1 (our patched build), on a k-mesh of 3×3×3, through Γ, with our own optimiser. PBEsol first relaxed 6 starts with no symmetry in a cell of 64 atoms: the dopant on its site, with its neighbours moved out or in, with a bond broken in either of two ways, and shaken. r²SCAN then relaxed the lowest few there, each with the symmetry that it nearly had, and the best once more with no symmetry and a bond stretched. A form with less symmetry is taken only if it's lower by about 0.03 eV. In r²SCAN, a dopant whose valence differs from the replaced atom's began with a moment, and unless one is given lost it, or was lower without it. A hybrid's own relaxation, which wasn't run, might trap a carrier that this leaves free.", "site": "In site, beside 4 P", "point_group": "-42m", "keeps_the_site's_symmetry": false, "dopant's_move_ang": 0.0, "bonds_ang": ["P 2.456", "P 2.456", "P 2.456", "P 2.456"], "moment_bohr_magnetons": 1.0, "the_replaced_atom's_bonds_ang": ["P 2.549", "P 2.549", "P 2.549", "P 2.549"], "atoms_near_the_dopant_ang": ["Ti 0.000 0.000 0.000", "P 1.412 1.412 1.430", "P 1.412 -1.412 -1.430", "P -1.412 1.412 -1.430", "P -1.412 -1.412 1.430", "In 2.923 2.923 0.001", "In 2.923 -2.923 -0.001", "In -2.923 2.923 -0.001", "In -2.923 -2.923 0.001", "In 0.005 2.932 2.936", "In -0.005 2.932 -2.935", "In -0.005 -2.932 2.936", "In 0.005 -2.932 -2.935", "In 2.932 0.005 2.936", "In 2.932 -0.005 -2.935", "In -2.932 -0.005 2.936", "In -2.932 0.005 -2.935"], "other_forms": [{"energy_over_it_eV": 0.1, "site": "In site, beside 4 P", "point_group": "-43m", "keeps_the_site's_symmetry": true, "dopant's_move_ang": 0.0, "bonds_ang": ["P 2.450", "P 2.450", "P 2.450", "P 2.450"], "moment_bohr_magnetons": 1.0}], "notes": ["Another site or form lies close, and the other methods might prefer it."]}, "lattice_strain": {"method": "r²SCAN in VASP 6.6.1 (our patched build): the doped cell's stress, less the undoped cell's and corrected for the plane waves' cutoff and the forces left on its atoms, over the host's stiffness. This is the strain that would free the cell, to first order, averaged over the dopant's orientations. It includes the free carriers' own effect. The bands below are at the undoped lattice, and the gap's further change is the undoped host's under this strain, in r²SCAN.", "known_error": "Against measured lattices, for 17 dopants in Si, Ge, diamond, GaAs, GaSb and two oxides, the median error in the strain over the dopants' density was 0.25 Å³, or 9%, with every sign right, which passed our check. In those oxides, Nb's in SrTiO₃ was 1% too large, and Sn's in In₂O₃ 37% too small. It has no layered host.", "mean_linear_strain_percent": -0.117, "linear_strain_over_the_dopants'_density_ang3": -1.91, "gap's_further_change_eV": 0.021}, "bands": {"method": "Each method is a self-consistent run in VASP 6.6.1 (our patched build) on the structure above, with a Gaussian smearing of 0.08 eV and no spin–orbit coupling. Our own script unfolds its orbitals by projecting them on the host's Bloch states. A doped cell's band edge is where most of the weight of the host's edge state has gone, so the dopant's own states may lie in the gap beyond it. Where the dopant splits degenerate states, an edge or valley is the mean of those that fold onto one k-point of the cell. Changes are from the same cell with no dopant, and an edge's own shift is against the mean potential at the cores of the host's atoms beyond the dopant's neighbours. A share on an atom is that of the weight within all the atoms' spheres. Carriers count as free where over half of their orbital (or 35%, if that gives a whole number of them) lies on the host's few states nearest the edge, or nearly all on its nearest dozen, and the edge itself holds some. Two filled orbitals that share one such state evenly count as one. The plane waves reach 330 eV, with the PAW files In_d_GW, P_GW and Ti_sv. Levels are from the doped cell's valence edge, and their ranges are over the k-points that were run. The dopant's own are the states with over a quarter of their weight on it, within the energies that were looked at.", "known_error": "Which of a dopant's carriers are bound, and its own levels, weren't checked against measurements, and one dopant in a cell can't be a mixture of charge states. Mo on 6.25% of In₂O₃'s In sites has no free electrons here in HSE06, though measured Mo-doped films have 2 to 5×10²⁰ cm⁻³. In our tests on F in ZnO and Al in Si, a cutoff of 620 eV with finer grids moved the meta-GGAs' change of gap, Fermi level and mass by at most 1%. For Al in 54 atoms of Si, a finer k-mesh moved HSE06's by 3%, 1% and under 1%. The array's shape matters. For 147 dopants in two shapes of cell, scaled to one concentration, r²SCAN's change of gap differed by a median of 0.012 eV (28% of it), and for one in ten by over 0.04 eV, or more than its own size. ", "r²SCAN, a meta-GGA": {"k_mesh": "6×6×6, shifted off Γ", "spin": "It was started with a moment, and the array's moments are all parallel. An edge's level is the two spins' mean.", "outcome": "It gives no free carriers.", "moment_bohr_magnetons": {"cell": 1.0, "in_the_dopant's_sphere": 0.8, "in_its_neighbours'": -0.06}, "gap_change_eV": 0.156, "conduction_edge": {"shift_eV": 0.065, "weight_kept_percent": 97, "on_the_dopant_percent": 0.3, "minority_spin_over_majority_eV": 0.004}, "valence_edge": {"shift_eV": -0.091, "weight_kept_percent": 91, "on_the_dopant_percent": 3.1, "minority_spin_over_majority_eV": 0.012}, "gap_between_the_cell's_filled_and_empty_bands_at_the_k_points_run_eV": 0.402, "impurity_bands_in_the_gap": [{"spin": "majority", "mean_eV": 0.77, "range_eV": [0.74, 0.83], "filled_percent": 100, "on_the_dopant_percent": 77, "on_its_neighbours_percent": 4, "can_hold_electrons": 1}], "dopant's_own_levels": [{"shell": "d", "lies": "in the gap", "spin": "majority", "mean_eV": 0.77, "range_eV": [0.74, 0.83], "filled_percent": 100, "on_the_dopant_percent": 77}, {"shell": "d", "lies": "in the conduction band", "spin": "majority", "mean_eV": 1.3, "range_eV": [1.25, 1.34], "filled_percent": 0, "on_the_dopant_percent": 75}, {"shell": "d", "lies": "in the conduction band", "spin": "majority", "mean_eV": 1.97, "range_eV": [1.61, 2.74], "filled_percent": 0, "on_the_dopant_percent": 51}, {"shell": "d", "lies": "in the conduction band", "spin": "minority", "mean_eV": 2.11, "range_eV": [1.67, 2.79], "filled_percent": 0, "on_the_dopant_percent": 50}], "energies_looked_at_eV": [-1.2, 3.1], "notes": ["The cell's own gap is narrower than that between these edges, since other states lie between them."]}, "TASK, a meta-GGA made for band gaps": {"k_mesh": "6×6×6, shifted off Γ", "spin": "It was started with a moment, and the array's moments are all parallel. An edge's level is the two spins' mean.", "outcome": "It gives no free carriers.", "moment_bohr_magnetons": {"cell": 1.0, "in_the_dopant's_sphere": 0.94, "in_its_neighbours'": -0.16}, "gap_change_eV": 0.149, "conduction_edge": {"shift_eV": 0.058, "weight_kept_percent": 95, "on_the_dopant_percent": 0.4, "minority_spin_over_majority_eV": 0.006}, "valence_edge": {"shift_eV": -0.091, "weight_kept_percent": 91, "on_the_dopant_percent": 2.8, "minority_spin_over_majority_eV": 0.021}, "gap_between_the_cell's_filled_and_empty_bands_at_the_k_points_run_eV": 0.611, "impurity_bands_in_the_gap": [{"spin": "majority", "mean_eV": 0.82, "range_eV": [0.8, 0.87], "filled_percent": 100, "on_the_dopant_percent": 78, "on_its_neighbours_percent": 5, "can_hold_electrons": 1}, {"spin": "majority", "mean_eV": 1.52, "range_eV": [1.48, 1.55], "filled_percent": 0, "on_the_dopant_percent": 79, "on_its_neighbours_percent": 3, "can_hold_electrons": 1}], "dopant's_own_levels": [{"shell": "d", "lies": "in the gap", "spin": "majority", "mean_eV": 0.82, "range_eV": [0.8, 0.87], "filled_percent": 100, "on_the_dopant_percent": 78}, {"shell": "d", "lies": "in the gap", "spin": "majority", "mean_eV": 1.52, "range_eV": [1.48, 1.55], "filled_percent": 0, "on_the_dopant_percent": 79}, {"shell": "d", "lies": "in the conduction band", "spin": "minority", "mean_eV": 2.22, "range_eV": [2.17, 2.28], "filled_percent": 0, "on_the_dopant_percent": 70}, {"shell": "d", "lies": "in the conduction band", "spin": "majority", "mean_eV": 2.25, "range_eV": [2.01, 2.54], "filled_percent": 0, "on_the_dopant_percent": 62}, {"shell": "d", "lies": "in the conduction band", "spin": "minority", "mean_eV": 2.79, "range_eV": [2.53, 3.08], "filled_percent": 0, "on_the_dopant_percent": 44}], "energies_looked_at_eV": [-1.1, 3.6], "notes": ["The cell's own gap is narrower than that between these edges, since other states lie between them."]}, "LAK, a meta-GGA made for gaps and bonding": {"k_mesh": "6×6×6, shifted off Γ", "spin": "It was started with a moment, and the array's moments are all parallel. An edge's level is the two spins' mean.", "outcome": "It gives no free carriers.", "moment_bohr_magnetons": {"cell": 1.0, "in_the_dopant's_sphere": 0.82, "in_its_neighbours'": -0.08}, "gap_change_eV": 0.14, "conduction_edge": {"shift_eV": 0.057, "weight_kept_percent": 97, "on_the_dopant_percent": 0.4, "minority_spin_over_majority_eV": 0.004}, "valence_edge": {"shift_eV": -0.083, "weight_kept_percent": 92, "on_the_dopant_percent": 2.8, "minority_spin_over_majority_eV": 0.009}, "gap_between_the_cell's_filled_and_empty_bands_at_the_k_points_run_eV": 0.639, "conduction_band_at_the_level_that_one_electron_for_each_dopant_would_reach": {"slope_over_the_undoped_band's": 0.93, "at_each_pair_of_k_points": [0.9, 0.93, 0.95], "with_only_the_seven_nearest_put_down_to_the_array": 0.92, "with_the_array's_own_slowing": 0.74, "weight_kept_percent": 80, "on_the_dopant_percent": 14.0, "mostly_in_its_shell": "d", "on_the_replaced_atom_when_undoped_percent": 1.9}, "impurity_bands_in_the_gap": [{"spin": "majority", "mean_eV": 0.8, "range_eV": [0.77, 0.84], "filled_percent": 100, "on_the_dopant_percent": 78, "on_its_neighbours_percent": 5, "can_hold_electrons": 1}, {"spin": "majority", "mean_eV": 1.52, "range_eV": [1.48, 1.56], "filled_percent": 0, "on_the_dopant_percent": 78, "on_its_neighbours_percent": 4, "can_hold_electrons": 1}], "dopant's_own_levels": [{"shell": "d", "lies": "in the gap", "spin": "majority", "mean_eV": 0.8, "range_eV": [0.77, 0.84], "filled_percent": 100, "on_the_dopant_percent": 78}, {"shell": "d", "lies": "in the gap", "spin": "majority", "mean_eV": 1.52, "range_eV": [1.48, 1.56], "filled_percent": 0, "on_the_dopant_percent": 78}, {"shell": "d", "lies": "in the conduction band", "spin": "majority", "mean_eV": 2.23, "range_eV": [1.95, 3.07], "filled_percent": 0, "on_the_dopant_percent": 57}, {"shell": "d", "lies": "in the conduction band", "spin": "minority", "mean_eV": 2.39, "range_eV": [1.94, 3.08], "filled_percent": 0, "on_the_dopant_percent": 55}], "energies_looked_at_eV": [-1.1, 3.4], "notes": ["The cell's own gap is narrower than that between these edges, since other states lie between them."]}, "no_result": {"HSE06": "It wasn't run in this cell."}, "agreement": "The methods agree on the number of free carriers. At the undoped lattice the gap widens in r²SCAN, TASK and LAK."}, "run_times": ["PBEsol relaxation of a doped cell in VASP, 6 runs (64 atoms): 209 to 601 s each on 16 vCPUs (AMD EPYC).", "r²SCAN relaxation of a doped cell in VASP, 5 runs (64 atoms): 431 to 4,655 s each on 32 vCPUs (AMD EPYC, Intel Xeon).", "r²SCAN stress of the doped cell in VASP (64 atoms): 4,199 s on 32 vCPUs (AMD EPYC).", "r²SCAN stress of the undoped cell in VASP (64 atoms): 1,333 s on 32 vCPUs (AMD EPYC).", "r²SCAN bands of the doped cell in VASP (64 atoms): 3,167 s on 32 vCPUs (AMD EPYC).", "r²SCAN bands of the undoped cell in VASP (64 atoms): 1,110 s on 32 vCPUs (AMD EPYC).", "TASK bands of the doped cell in VASP (64 atoms): 6,960 s on 32 vCPUs (AMD EPYC).", "TASK bands of the undoped cell in VASP (64 atoms): 1,050 s on 32 vCPUs (AMD EPYC).", "LAK bands of the doped cell in VASP (64 atoms): 3,482 s on 32 vCPUs (AMD EPYC).", "LAK bands of the undoped cell in VASP (64 atoms): 1,338 s on 32 vCPUs (AMD EPYC)."]}